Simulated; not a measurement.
{"formula": "MoRh6Ir2", "space_group": "C2/m", "property": "plasma frequency and Fermi velocity", "method": {"name": "r²SCAN", "program": "The DFT code and BoltzTraP2 26.3.1", "known_error": "In our tests on 28 metals, its plasma frequencies missed the measured ones by 13% in the median and were mostly too high, most of all in the magnets Fe and FeSn, at 1.7 and 2.6 times the measured."}, "notes": ["The sums over the Fermi surface are at 300 K, without spin–orbit coupling. The plasma frequency is Drude's, unscreened. All electrons are taken to have one mean free path λ, which isn't calculated. Correlations that make electrons heavier are left out."], "caution": "Some of these results are doubtful; see the notes after them.", "structure": {"cell": {"a": 8.571, "b": 3.818, "c": 8.12, "beta": 108.63}, "sites": [["Mo", "2a", 0, 0, 0], ["Rh", "4i", 0.0007, 0, 0.672], ["Rh", "4i", 0.3334, 0, 0.1088], ["Rh", "4i", 0.336, 0, 0.4493], ["Ir", "4i", 0.3361, 0, 0.7776]], "relaxed_in": "r²SCAN", "starting_structure": "a calculated one from the Alexandria database"}, "values": {"plasma_frequency_eV": 4.97, "rms_fermi_velocity_1e5_m_per_s": 3.85, "resistivity_times_mean_free_path_1e-16_ohm_m2": 8.54, "lowest_plasma_frequency_eV": 4.43, "highest_plasma_frequency_eV": 5.23, "resistivity_times_mean_free_path_along_best_axis_1e-16_ohm_m2": 7.71, "resistivity_times_mean_free_path_along_worst_axis_1e-16_ohm_m2": 10.3}, "ground_state": {"method": "r²SCAN", "program": "dft", "energy_above_hull_meV_per_atom": 31, "magnetic_order": "none"}, "notes_on_the_results": {"notes": ["The plasma frequency is 5.23 eV at 9° from the normal to the bc plane, 5.22 along b and 4.43 at 9° from c, with a root mean square of 4.97. On their own k-mesh, these sums have 0.89 states per eV and atom at the Fermi level.", "The resistivity times λ is 7.71 × 10⁻¹⁶ Ω m² along b, 8.00 at 7° from a and 10.3 at 7° from the normal to the ab plane, with a harmonic mean of 8.54.", "A check of the slopes at some points suggests that the interpolation makes the plasma frequency about 3% too low."]}, "run_times": {"this_property": ["r²SCAN single point with band energies, 21 runs (9 atoms, 400 k-points): from 13 s (bands at 164 k-points) to 28 s (bands at 1,046 k-points) on 16 vCPUs (AMD EPYC), summing to 7.3 min.", "BoltzTraP2, band interpolation and Boltzmann transport, 3 runs (9 atoms, 10 bands): from 4 s (164 irreducible k-points) to 15 s (1,214 irreducible k-points) on 4 vCPUs (AMD EPYC), summing to 25 s.", "BoltzTraP2, band interpolation and Boltzmann transport, 2 runs (9 atoms, 10 bands): 30 s (3,494 irreducible k-points) and 3.8 min (9,419 irreducible k-points) on 32 vCPUs (AMD EPYC).", "Together these used 4.2 vCPU-hours."]}}